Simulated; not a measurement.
{"formula": "BiGeTeO6", "space_group": "P-31c", "property": "magnetic ground state among collinear orders", "method": {"name": "r²SCAN", "program": "dft", "known_error": "On insulators without a U in our tests, it told rightly whether a magnet has a net moment or is an antiferromagnet in 124 of 135, missed measured ordered moments by 0.4 μB on average, and gave an order to 9 of 22 that really have none. Its competing phases and elements may have used any of our builds. Put on one zero, their energies agreed within 0.13 meV per atom in nine of ten, but about one magnetic run in fifty ended in another state."}, "notes": ["The moments are spins alone, and a site's is that within a sphere whose radius is about 0.4 of its atom's shortest bond.", "The values leave out spin–orbit coupling."], "caution": "Some of these results are doubtful; see the notes after them.", "structure": {"cell": {"a": 5.235, "c": 10.003}, "sites": [["Bi", "2b", 0, 0, 0], ["Ge", "2c", "1/3", "2/3", 0.25], ["Te", "2d", "2/3", "1/3", 0.25], ["O", "12i", 0.0214, 0.3797, 0.1421]], "relaxed_in": "r²SCAN", "starting_structure": "a calculated one from the Alexandria database"}, "values": {"magnetic_order": "antiferromagnetic", "kind_of_order_is_decided_in_this_method": true, "net_moment_μB_per_formula_unit": 0.0, "site_moments_μB": {"Te": [0.13, -0.13], "O": [0.11, -0.11]}, "list_of_orders": [{"order": "the ground state's order (spins opposed in none of the O–O pairs at 2.72 Å and all at 3.16 Å)", "energy_meV_per_magnetic_atom": -1.9}, {"order": "spins opposed in 2/3 of the O–O pairs at 2.72 Å and 1/3 at 3.16 Å", "energy_meV_per_magnetic_atom": -1.3}, {"order": "spins opposed in none of the O–O pairs at 2.72 Å and half at 3.16 Å", "energy_meV_per_magnetic_atom": -1.0}, {"order": "spins opposed in 2/3 of the O–O pairs at 2.72 Å and half at 3.16 Å", "energy_meV_per_magnetic_atom": -0.7}, {"order": "parallel spins", "energy_meV_per_magnetic_atom": 0}]}, "ground_state": {"method": "r²SCAN", "program": "dft", "energy_above_hull_meV_per_atom": 152}, "notes_on_the_results": {"notes": ["By their coarse meshes of k-points, the list's energies can be several meV off.", "Spins are parallel out to 3.03 Å, and opposed in all of the O–O pairs at 3.16 Å and in none at 3.35 Å. Each spin is spread over several atoms or lies between them. The spin density's absolute value adds up to 1.00 μB per formula unit, and the moments within atomic spheres, without their signs, to 0.76. The state that counts as parallel spins has a net moment of 0.96 μB per formula unit.", "This is the lowest state found from 11 collinear starts. The list's distances and energies, per Te or O atom, are from rougher runs with fewer k-points, on the structure relaxed from parallel spins. With the full k-points, and relaxed only where that promised a gain, this state lies 1.9 meV per Te or O atom below parallel spins. Relaxing this order promised next to no gain, so its structure is the one to which the parallel start relaxed. The list leaves out the starts that lost their opposed spins, or that were compared only on other k-points, and some higher states. In the list, the state at 0 is a metal.", "In r²SCAN, a gap as narrow as this crystal's is often half the real one, or less."]}}